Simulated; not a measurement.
{"formula": "C12H14N4", "space_group": "P-1", "property": "Bader charges", "method": {"name": "r²SCAN+rVV10, with Bader's analysis of the density", "program": "our DFT code", "known_error": "In our tests on over 100 crystals, our DFT code's and VASP's mean charges of an element differed by 0.01 e in the median, and by about 0.3 e at most, in perchlorates, where our DFT code's match a calculation with all the electrons."}, "notes": ["Sites are numbered by element in the order of the structure's list, and are given only where an element's atoms differ by 0.05 e or more.", "A Bader charge is not an oxidation state: in a salt it's usually smaller, and in an alloy it also counts how the atoms share the space.", "Our own script averages the atoms' charges, and gives any maximum of the density on a bond between two like atoms of a non-metal or metalloid to those atoms.", "The remaining notes are on the crystal's structure and ground state.", "In a crystal of molecules, the gap in r²SCAN+rVV10 was typically 35 to 45% narrower than by G₀W₀ in our tests."], "structure": {"cell": {"a": 4.797, "b": 5.087, "c": 10.033, "alpha": 105.15, "beta": 93.02, "gamma": 93.26}, "sites": [["C", "2i", 0.0292, 0.3601, 0.1009], ["C", "2i", 0.1778, 0.7276, 0.0054], ["C", "2i", 0.2093, 0.5899, 0.108], ["C", "2i", 0.2409, 0.0542, 0.6313], ["C", "2i", 0.259, 0.34, 0.6035], ["C", "2i", 0.4281, 0.6873, 0.2211], ["H", "2i", 0.0485, 0.249, 0.1791], ["H", "2i", 0.0314, -0.0034, 0.6575], ["H", "2i", 0.0696, 0.4466, 0.6299], ["H", "2i", 0.2908, 0.8945, 0.5407], ["H", "2i", 0.2947, 0.3329, 0.496], ["H", "2i", 0.3172, 0.9041, 0.0089], ["H", "2i", 0.4929, 0.3144, 0.2647], ["N", "2i", 0.4457, 0.07, 0.748], ["N", "2i", 0.5003, 0.5228, 0.3036]], "relaxed_in": "r²SCAN+rVV10", "starting_structure": "a measured one from the Crystallography Open Database"}, "values": {"mean_charges_e": {"C": 0.3, "H": 0.1, "N": -1.24}, "charges_of_unlike_sites_e": {"C1": -0.03, "C2": -0.01, "C3": -0.01, "C4": 0.32, "C5": 0.33, "C6": 1.17, "H1": 0.06, "H2": 0.02, "H3": 0.03, "H4": 0.02, "H5": 0.03, "H6": 0.08, "H7": 0.49}, "mean_basin_volumes_Å3": {"C": 8.6, "H": 5.4, "N": 14.2}}, "ground_state": {"method": "r²SCAN+rVV10", "program": "our DFT code", "energy_above_hull_meV_per_atom": 167, "magnetic_order": "none"}, "run_times": {"this_property": ["Our DFT code, r²SCAN+rVV10 single point with Bader charges (30 atoms, 168 k-points): 14 s on 16 vCPUs (AMD EPYC)."]}}